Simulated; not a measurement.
{"formula": "VO", "space_group": "Pmmn", "property": "quasiparticle band gap", "method": {"name": "G₀W₀ from r²SCAN, without phonons or spin–orbit coupling, but for the values that name the coupling", "program": "VASP 6.6.1", "known_error": "In our tests on 16 magnetic insulators of 3d metals, G₀W₀ from r²SCAN missed the measured gap, mostly an optical one, by 0.35 eV on average and by 1.1 at worst, and was usually too narrow."}, "notes": ["The d orbitals of V are filled as in the ground state, but neither r²SCAN nor G₀W₀ has a U.", "Whether the gap is direct is judged in the zone of the magnetic cell, which is twice as large as the crystal's primitive cell and folds its bands.", "VASP gives the quasiparticle levels, in the ground state's magnetic order, and our own scripts extrapolate them in k-points and basis and interpolate them between k-points.", "The remaining notes are on the crystal's structure and ground state.", "r²SCAN+U can choose the wrong magnetic order, or give one to a crystal that really has none."], "caution": "Some of these results are doubtful; see the notes after them.", "values": {"band_gap_eV": 2.34, "gap_type": "indirect", "least_direct_gap_eV": 2.69, "numerical_error_eV": 0.09, "band_gap_with_spin_orbit_eV": 2.34, "band_gap_in_r²SCAN_eV": 1.54, "quasiparticle_weight_at_valence_top": 0.69, "quasiparticle_weight_at_conduction_bottom": 0.78}, "structure": {"origin_choice": 2, "cell": {"a": 3.149, "b": 4.299, "c": 2.958}, "sites": [["V", "2a", 0.25, 0.25, 0.2146], ["O", "2b", 0.25, 0.75, 0.2818]], "relaxed_in": "r²SCAN+U (U = 1 eV on V)", "starting_structure": "a calculated one from the Materials Project"}, "ground_state": {"method": "r²SCAN+U", "program": "our DFT code", "energy_above_hull_meV_per_atom": 0, "band_gap_eV": 2.28, "magnetic_order": "antiferromagnetic"}, "notes_on_the_results": {"notes": ["By their charge within the atoms' spheres, the states at the top are 84% V d, and those at the bottom 20% O s and 13% V s. At the bottom, most of the charge lies between the spheres. At the k-points that were calculated, the lowest empty level with 35% or more of its charge in d orbitals lies 0.12 eV above the bottom. It has 81% in them, with most on V. In r²SCAN a d level is the lowest. In these runs r²SCAN's own gap is 1.54 eV, and these two states lie 2.02 eV apart in it. The electrons' permittivity ε∞, in the RPA on r²SCAN's orbitals, is 7.0 on the finest mesh, and 7.6 on the one before. The quasiparticles' weights Z are 0.69 at the top and 0.78 at the bottom.", "Convergence: meshes of 8 and 16 k-points, with the screening and the empty bands cut off at 100 eV, put the two edge states 2.17 eV apart. Extrapolating the mesh changes that by −0.02 eV, and extrapolating the basis by +0.19 eV. These steps are numerical, and only their sum is G₀W₀'s gap. The basis's effect was found on a coarse mesh, with cutoffs of up to 400 eV, and carried to these states by a fit on their orbitals. The gap's numerical error is about ±0.09 eV, mostly from the basis.", "With spin–orbit coupling and the spins along c, the gap is 2.34 eV and the lowest empty d level lies 0.12 eV above the bottom. The shifts are those of like states in PBEsol+U, at the edges' k-points and others near them in energy. They are found in a fixed potential, so any reordering of the d orbitals is left out. Self-consistent r²SCAN+U was tried first, but didn't finish, or didn't reach this state or find its like levels.", "The remaining notes are on the crystal's structure and ground state.", "The crystal's relaxation began in space group P4/nmm with 4 atoms in the primitive cell, and didn't keep that symmetry.", "The lowest calculated mixture of competing phases rests on the fitted energy of V, with which that metal's compounds are usually off by 0.1 eV for each of its atoms, and seldom by over 0.3. Alloys and other metal-rich compounds of V are left out in r²SCAN+U, and one of them might lower the mixture."]}, "run_times": {"this_property": ["Our DFT code, r²SCAN+U single point with band energies (8 atoms, 432 k-points, bands at 2 k-points, spin-polarised): 11 s on 4 vCPUs (Intel Xeon)."]}}